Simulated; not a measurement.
{"formula": "HfTi2Ni2Pd2As4", "space_group": "Pm", "property": "orbital make-up of the electronic states", "method": {"name": "r²SCAN, with Löwdin's projections of the states", "program": "our DFT code", "known_error": "In our tests on 61 crystals, our DFT code and VASP agreed within 0.05 eV on a centre and 1 point on a share nine times in ten, but another choice of orbitals often changes a share by 10 to 60% of itself, and typically moves a centre by 0.1 eV, or by 0.3 for an early metal's d and 0.7 for a metal's p."}, "notes": ["Our DFT code projects the states on free atoms' orbitals, made orthogonal by Löwdin's method, and our own script averages over energy, so counts and shares are approximate.", "A shell's centre is the mean energy of the middle 80% of its filled states, over all its element's atoms, and its marks are the means around their 10% and 90% points. Its count includes its share of the bonds, so a formally empty shell has one too.", "Energies are from the Fermi level, and states are counted down to −12 eV, or −17 for Hf 5d, Ti 3d, As 4s and As 4p. A shell may have gaps between its marks, so its centre is a mean and needn't be a level. Weight in a distant band can pull a mark far out, and the centre too.", "Densities of states are of both spins, and are converged to about 5%, except beside narrow peaks and in dips. Those at the Fermi level are averaged over about 0.1 eV, so beside a steep edge they take in its tail.", "The rest of the states lies in shells that aren't named, such as most elements' outer s, or in no orbital, as between the atoms. Most metals' empty p shells aren't projected on, so their neighbours' counts and shares take in part of that weight.", "These states are calculated without spin–orbit coupling, which would split Hf 5d."], "values": {"filled_shells": {"Hf 5d": {"electrons_per_atom": 3.1, "centre_eV": -3.32, "lower_mark_eV": null, "upper_mark_eV": -0.8}, "Ti 3d": {"electrons_per_atom": 2.9, "centre_eV": -2.27, "lower_mark_eV": -6.2, "upper_mark_eV": -0.6}, "Ni 3d": {"electrons_per_atom": 8.9, "centre_eV": -2.04, "lower_mark_eV": -3.8, "upper_mark_eV": -0.9}, "Pd 4d": {"electrons_per_atom": 9.1, "centre_eV": -4.19, "lower_mark_eV": -6.0, "upper_mark_eV": -1.9}, "As 4s": {"electrons_per_atom": 1.6, "centre_eV": -12.22, "lower_mark_eV": -13.1, "upper_mark_eV": -7.7}, "As 4p": {"electrons_per_atom": 3.8, "centre_eV": -4.35, "lower_mark_eV": -6.6, "upper_mark_eV": -1.3}}, "states_at_the_fermi_level_per_eV_per_atom": 0.12, "mean_states_per_eV_per_atom_in_ranges_from_the_fermi_level": {"−1.5 to 0 eV": 0.66, "−0.3 to 0 eV": 0.15, "0 to 0.3 eV": 0.48, "0 to 1.5 eV": 0.71}, "shares_at_the_fermi_level_percent": {"Ti 3d": 38, "Ni 3d": 19, "As 4p": 17, "Hf 5d": 11, "Pd 4d": 8, "As 4s": 1, "the rest": 4}, "states_at_the_fermi_level_per_eV_per_atom_of_its_element": {"Hf 5d": 0.15, "Ti 3d": 0.26, "Ni 3d": 0.13, "Pd 4d": 0.057, "As 4s": 0.004, "As 4p": 0.059}}, "structure": {"cell": {"a": 6.365, "b": 3.77, "c": 7.372, "beta": 90.85}, "sites": [["Hf", "1a", 0, 0, 0], ["Ti", "1b", 0.0771, 0.5, 0.3763], ["Ti", "1b", 0.5615, 0.5, 0.5005], ["Ni", "1a", 0.3762, 0, 0.2544], ["Ni", "1b", 0.1689, 0.5, 0.7493], ["Pd", "1a", 0.9109, 0, 0.6283], ["Pd", "1b", 0.6707, 0.5, 0.122], ["As", "1a", 0.3024, 0, 0.5766], ["As", "1a", 0.7779, 0, 0.3183], ["As", "1b", 0.2852, 0.5, 0.0667], ["As", "1b", 0.7537, 0.5, 0.8005]], "relaxed_in": "r²SCAN", "starting_structure": "a calculated one from the Open Quantum Materials Database"}, "ground_state": {"method": "r²SCAN", "program": "our DFT code", "energy_above_hull_meV_per_atom": 46, "magnetic_order": "none"}, "notes_on_the_results": {"notes": ["Part of Hf 5d lies far down, among the s bands, which pull its lower mark down to −8.7 eV, so that isn't given as a value.", "Within 1.5 eV of the Fermi level the density of states, per eV and atom and averaged over about 0.1 eV, is highest (1.08) at the lower end of that range. Within 1.5 eV of the Fermi level it is lowest (0.11) at −0.05 eV."]}, "run_times": {"this_property": ["Our DFT code, r²SCAN single point with density of states (11 atoms, 300 k-points, 1,683-point k-mesh for the density of states): 64 s on 16 vCPUs (AMD EPYC)."]}}